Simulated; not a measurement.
{"formula": "RbHgNpTe3", "space_group": "Cmcm", "property": "Bader charges", "method": {"name": "r²SCAN+rVV10, with Bader's analysis of the density", "program": "our DFT code", "known_error": "In our tests on over 100 crystals, our DFT code's and VASP's mean charges of an element differed by 0.01 e in the median, and by about 0.3 e at most, in perchlorates, where our DFT code's match a calculation with all the electrons."}, "notes": ["Sites are numbered by element in the order of the structure's list, and are given only where an element's atoms differ by 0.05 e or more.", "A Bader charge is not an oxidation state: in a salt it's usually smaller, and in an alloy it also counts how the atoms share the space.", "Our own script averages the atoms' charges, and gives any maximum of the density on a bond between two like atoms of a non-metal or metalloid to those atoms.", "The values leave out spin–orbit coupling.", "The remaining notes are on the crystal's structure and ground state.", "A partly filled 5f shell has several states in r²SCAN, and a calculation can end in one that is up to 0.1 eV per atom above the lowest, with another gap and another ranking of the magnetic orders.", "The ground state's moments on neptunium are the spins alone, without the orbital moments that spin–orbit coupling brings. The real moments on neptunium, and their order, may be quite different, or they may vanish.", "The ground state's two gaps alone don't show whether spin–orbit coupling has inverted the bands.", "With moments on an open 5f shell, the gap in r²SCAN+rVV10 was typically one to two thirds of HSE06's in our tests, both without spin–orbit coupling, which may narrow them.", "With spin–orbit coupling a gap in r²SCAN+rVV10 is usually too narrow, unless the bands are inverted, so it needn't be nearer the real one than the gap without.", "r²SCAN+rVV10 can choose the wrong magnetic order, or give one to a crystal that really has none."], "caution": "The crystal's structure or ground state is in some doubt; see the notes after the results.", "structure": {"cell": {"a": 4.56, "b": 15.909, "c": 11.896}, "sites": [["Rb", "4c", 0, 0.2473, 0.25], ["Hg", "4c", 0, 0.5418, 0.25], ["Np", "4a", 0, 0, 0], ["Te", "4c", 0, 0.9274, 0.25], ["Te", "8f", 0, 0.3659, 0.5504]], "relaxed_in": "r²SCAN+rVV10", "starting_structure": "a calculated one from the Open Quantum Materials Database"}, "values": {"mean_charges_e": {"Rb": 0.8, "Hg": 0.01, "Np": 1.67, "Te": -0.83}, "charges_of_unlike_sites_e": {"Te1": -0.77, "Te2": -0.86}, "mean_basin_volumes_Å3": {"Rb": 29.2, "Hg": 26.8, "Np": 23.6, "Te": 45.4}}, "ground_state": {"method": "r²SCAN+rVV10", "program": "our DFT code", "energy_above_hull_meV_per_atom": 0, "magnetic_order": "ferromagnetic", "kind_of_order_is_decided_in_this_method": false}, "notes_on_the_results": {"notes": ["The remaining notes are on the crystal's structure and ground state.", "The crystal's relaxation began in space group P2_1/m with 12 atoms in the primitive cell, and ended within 0.03 Å of the higher symmetry of space group Cmcm.", "The magnetic order is undecided, since the lowest states are too close to rank with confidence.", "The gap depends on the order: in r²SCAN+rVV10 and on the same k-points, another state, with opposed spins and no net moment, has a gap that is 0.07 eV wider."]}, "run_times": {"this_property": ["Our DFT code, r²SCAN+rVV10 single point with Bader charges (12 atoms, 96 k-points, spin-polarised): 2.2 min on 16 vCPUs (Intel Xeon)."]}}